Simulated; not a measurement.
{"formula": "Nb3Sn", "space_group": "Pm-3n", "property": "a calculation that gave no result", "of": "relaxed structure and ground state", "method": {"name": "OFR2", "program": "VASP 6.6.1", "in_general": "The crystal is relaxed with density functional theory in VASP, a plane-wave PAW code, using OFR2, a meta-GGA functional that takes the density's Laplacian in place of the orbitals' kinetic energy, with spin. DFT starts from a learned potential's guess (PET-MAD or PET-OMat) where that lies near the starting structure, and from the starting structure too where the guess goes far. A few collinear magnetic orders are tried wherever a moment survives, and the relaxation keeps the starting symmetry unless such an order lowers it. All this is at 0 K, for perfectly ordered crystals, without zero-point energy, spin–orbit coupling, a Hubbard U or long-range dispersion forces. VASP gives the energies, forces and stresses, and our own optimiser moves the atoms and the cell, with the stress corrected for the finite cutoff. In our tests 14 of 17 magnets with up to four atoms gave a result, for 4 to 38 core-hours each, and most larger ones hadn't after three hours on 16 CPUs. Its stress missed its energy's slope by enough to move the volumes of elemental H, Mn and Fe by 4 to 5%, and its forces on Zr were noisy by up to 0.08 eV/Å. Two elements that it doesn't take here converged in it to energies that seem too low by over 0.1 eV per atom, and a compound could do the same."}, "notes": ["Its times may leave out other runs that it had begun."], "structure": {"relaxed_in": null, "starting_structure": "a measured one from the Crystallography Open Database", "before_relaxation": {"space_group": "Pm-3n", "cell": {"a": 5.289}, "sites": [["Nb", "6c", 0.25, 0, 0.5], ["Sn", "2a", 0, 0, 0]]}}, "notes_on_the_results": {"notes": ["The electrons did not reach self-consistency."]}, "run_times": {"this_calculation": ["The learned potential PET-MAD, first guess at the structure, which DFT may not use (8 atoms): 15 s on 4 vCPUs (AMD EPYC).", "VASP, OFR2 single point, with its SCF unconverged, 2 runs (8 atoms, 32 k-points, spin-polarised, light settings): 16 to 24 min each on 4 vCPUs.", "VASP, check of an input that wasn't run, unfinished: 2 s on 4 vCPUs (AMD EPYC).", "Together these used 2.7 vCPU-hours."]}}